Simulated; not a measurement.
{"formula": "V6CrFe", "space_group": "C2/m", "property": "Bader charges", "method": {"name": "r²SCAN, with Bader's analysis of the density", "program": "our DFT code", "known_error": "In our tests on over 100 crystals, our DFT code's and VASP's mean charges of an element differed by 0.01 e in the median, and by about 0.3 e at most, in perchlorates, where our DFT code's match a calculation with all the electrons."}, "notes": ["Sites are numbered by element in the order of the structure's list, and are given only where an element's atoms differ by 0.05 e or more.", "A Bader charge is not an oxidation state: in a salt it's usually smaller, and in an alloy it also counts how the atoms share the space.", "Our own script averages the atoms' charges, and gives any maximum of the density on a bond between two like atoms of a non-metal or metalloid to those atoms.", "Electrons between the atoms, as in an electride, count as an atom's unless the density has a maximum there.", "The remaining notes are on the crystal's structure and ground state.", "r²SCAN puts the magnetic metals Cr, Fe and Co too low in energy beside many of their compounds, so one that has been made can seem unstable, most of all where that element is among its competing phases.", "r²SCAN can give a metal moments that are too large, or that the real one lacks, and can choose the wrong order."], "structure": {"cell": {"a": 5.08, "b": 8.197, "c": 4.984, "beta": 98.58}, "sites": [["V", "4i", 0.2484, 0, 0.4986], ["V", "8j", 0.1245, 0.25, 0.7502], ["Cr", "2a", 0, 0, 0], ["Fe", "2b", 0, 0.5, 0]], "relaxed_in": "r²SCAN", "starting_structure": "a calculated one from the Alexandria database"}, "values": {"mean_charges_e": {"V": 0.23, "Cr": -0.35, "Fe": -1.04}, "charges_of_unlike_sites_e": {"V1": 0.19, "V2": 0.25}, "mean_basin_volumes_Å3": {"V": 12.2, "Cr": 13.9, "Fe": 15.5}}, "ground_state": {"method": "r²SCAN", "program": "our DFT code", "energy_above_hull_meV_per_atom": 42, "magnetic_order": "antiferromagnetic"}, "run_times": {"this_property": ["Our DFT code, r²SCAN single point with Bader charges (16 atoms, 450 k-points, spin-polarised): 97 s on 16 vCPUs (AMD EPYC)."]}}